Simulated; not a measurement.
{"formula": "U2O2IBr", "space_group": "P4mm", "property": "relaxed structure and formation energy", "method": {"name": "r²SCAN+rVV10", "program": "dft", "known_error": "On compounds of Pa to Cm in our tests, with or without rVV10, it missed over 50 measured formation enthalpies by 0.07 to 0.08 eV per atom and 147 volumes by 2.2% on average. Its competing phases and elements may have used any of our builds. Put on one zero, their energies agreed within 0.13 meV per atom in nine of ten, but about one magnetic run in fifty ended in another state."}, "notes": ["The values with spin–orbit coupling rest on a further run, with no atom moved and the spins started along c. All the others leave it out. With Pa to Cm we haven't tested the coupling's effect on the formation energy against measurement, and it can differ much between functionals and between programs.", "The hull is built from a list of measured and predicted phases of these elements, in the same method. Most of those were relaxed by a learned potential and then loosely by DFT, which in a few left the potential's cell as it was.", "In our tests the cohesive energies of Th to Cm missed by up to 1 eV per atom.", "A label such as U1 counts that element's sites, in the structure's order.", "Our list of phases has no other structure of this formula, so none was compared.", "A partly filled 5f shell has several states in r²SCAN, and a calculation can end in one that is up to 0.1 eV per atom above the lowest, with another gap and another ranking of the magnetic orders.", "The moments on uranium are the spins alone, without the orbital moment, which opposes the spin and is usually as large or larger. The real moments on uranium, and their order, may be quite different, or they may vanish.", "Uranium has no stable isotope, so this crystal is radioactive.", "With spin–orbit coupling a gap in r²SCAN+rVV10 is usually too narrow, so it needn't be nearer the real one than the gap without.", "r²SCAN+rVV10 can choose the wrong magnetic order, or give one to a crystal that really has none."], "structure": {"cell": {"a": 4.016, "c": 8.438}, "sites": [["U", "1a", 0, 0, 0], ["U", "1b", 0.5, 0.5, 0.2957], ["O", "2c", 0.5, 0, 0.1494], ["I", "1a", 0, 0, 0.5094], ["Br", "1b", 0.5, 0.5, 0.8262]], "relaxed_in": "r²SCAN+rVV10", "before_relaxation": {"source": "a calculated one from the Open Quantum Materials Database", "space_group": "P4mm", "cell": {"a": 4.055, "c": 8.877}, "sites": [["U", "1a", 0, 0, 0], ["U", "1b", 0.5, 0.5, 0.2845], ["O", "2c", 0.5, 0, 0.1422], ["I", "1a", 0, 0, 0.4868], ["Br", "1b", 0.5, 0.5, 0.8233]]}}, "values": {"formation_energy_eV_per_atom": -2.599, "energy_above_hull_meV_per_atom": 6, "cohesive_energy_eV_per_atom": 6.04, "band_gap_eV": 0.98, "gap_is_direct": false, "least_direct_gap_eV": 1.08, "density_g_per_cm3": 8.72, "volume_Å3_per_atom": 22.68, "magnetic_order": "antiferromagnetic", "kind_of_order_is_decided_in_this_method": true, "net_moment_μB_per_formula_unit": 0.0, "formation_energy_with_spin_orbit_eV_per_atom": -2.555, "band_gap_with_spin_orbit_eV": 0.8, "dimensions_of_bonding": 2, "is_polar": true, "nearest_neighbours_Å": {"U–O": 2.36, "U–Br": 3.2, "U–I": 3.36}, "neighbours": {"U1": "4 O at 2.37 Å, 4 Br at 3.20 Å, 8 U (4 at 3.78 and 4 at 4.02 Å) and 1 I at 4.14 Å [1 more I at 4.30 Å]", "U2": "4 O at 2.36 Å and 4 I at 3.36 Å [UO₄I₄ square antiprism]", "O": "4 U (2 at 2.36 and 2 at 2.37 Å)", "I": "5 U (4 at 3.36 and 1 at 4.14 Å)", "Br": "4 U at 3.20 Å"}, "lowest_mixture_of_other_formulas": [{"formula": "UOBr", "space_group": "P4/nmm", "share_of_atoms": 0.5, "formation_energy_eV_per_atom": -2.718, "structure_is_by_analogy": true}, {"formula": "UOI", "space_group": "P4/nmm", "share_of_atoms": 0.5, "formation_energy_eV_per_atom": -2.493, "structure_is_by_analogy": true}], "energy_above_that_mixture_meV_per_atom": 6}, "notes_on_the_results": {"notes": ["DFT reaches this structure both by itself and after a learned potential has taken the relaxation's first steps. No distortion of lower symmetry was looked for, except any that an order of spins or orbitals brings, so the crystal may be unstable against one.", "Through its 4 O, 1 I and 4 Br, U1 shares faces with 4 U, edges with 4 U, and corners with 8 U. Through its 4 O and 4 I, U2 shares faces with 4 U, edges with 4 U, and corners with 8 U.", "The strongest bonds, judged by their lengths, form layers, and the shortest contact between those is I–Br at 3.90 Å.", "The formation energy is relative to α-U, O₂ molecules, solid I₂ and solid Br₂.", "In its magnetic order, a distortion strains the crystal by up to 2.0%, which is averaged out in the structure that is given. Before that averaging, U1 has 4 O (1 at 2.33, 1 at 2.34 and 2 at 2.41 Å); U2 has 4 O (2 at 2.32 and 2 at 2.39 Å).", "Its gap is called direct or indirect in the zone of the magnetic cell, which is twice as large as the crystal's primitive cell and folds its bands. r²SCAN puts the filled 5f levels of uranium too high and the empty ones too low, so the real gap may be much wider than r²SCAN's, as it was by 1.5 to 2 eV in our tests of three dioxides."]}, "run_times": {"relaxation_and_ground_state": ["The learned potential PET-OMat, first guess at the structure, which DFT may not use (6 atoms): 8 s on 4 vCPUs (Intel Xeon).", "r²SCAN+rVV10 single point, 11 runs: from 25 s (6 atoms, 128 k-points, light settings) to 5.9 min (6 atoms, 512 k-points, spin-polarised) on 4 vCPUs (Intel Xeon), summing to 24 min.", "r²SCAN+rVV10 single point, 7 runs (spin-polarised, light settings): from 77 s (24 atoms, 32 k-points) to 9.6 min (24 atoms, 48 k-points) on 16 vCPUs, summing to 30 min.", "r²SCAN+rVV10 relaxation, 7 runs (spin-polarised): from 58 s (6 atoms, 294 k-points, 2 steps) to 54 min (12 atoms, 72 k-points, 19 steps) on 16 vCPUs (Intel Xeon), summing to 79 min.", "r²SCAN+rVV10 relaxation, 2 runs (6 atoms, spin-polarised): 3.0 min (64 k-points, 7 steps) and 4.0 min (128 k-points, 2 steps) on 4 vCPUs (Intel Xeon).", "r²SCAN+rVV10 single point, with its SCF unconverged (24 atoms, 32 k-points, spin-polarised, light settings): 3.1 min on 16 vCPUs (Intel Xeon).", "r²SCAN+rVV10 relaxation, with its SCF unconverged (12 atoms, 72 k-points, spin-polarised): 4.1 min on 16 vCPUs (Intel Xeon).", "r²SCAN+rVV10 single point (12 atoms, 64 k-points, spin-polarised, light settings): 25 s on 16 vCPUs (Intel Xeon).", "r²SCAN+rVV10 single point with band energies, 3 runs (12 atoms, spin-polarised): from 2.9 min (48 k-points, bands at 13 k-points) to 7.0 min (192 k-points, bands at 160 k-points) on 16 vCPUs (Intel Xeon), summing to 14 min.", "r²SCAN+rVV10+SOC single point with band energies, 2 runs (12 atoms, 48 k-points): 30 s (with a search for the band edges over many further k-points) and 97 s (bands at 13 k-points) on 16 vCPUs.", "Together these used 37 vCPU-hours."]}}